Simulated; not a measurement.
{"material": "Ni(111) on ZnTiO₃(10−14) (ilmenite structure)", "family": "metal films on oxides and halides", "design": {"metal": "Ni(111)", "substrate": "ZnTiO3(10-14)"}, "interface": "Ni(111) on ZnTiO₃(10−14) (ilmenite structure)", "metal_structure": "fcc", "model": "A clean film on a clean face, at 0 K. It is strained to a common cell with at least six of its atoms to a layer, and never to a smaller one or a multiple of that, even where the two lattices match, so it usually meets the face at many different sites. The work of adhesion is the work to part them, or twice the metal's surface energy if that is less. The contact angle follows from it by the Young–Dupré equation.", "method": "r²SCAN+rVV10 with PAW at 450 eV, in the DFT code. The learned potential PET-MAD searched for the face's reconstruction and the film's placing, and DFT relaxed the lowest that it found, with the ceramic's lower half held and the film's outer layers rigid. There is no dipole correction. Each material's crystal and surface energy, and an insulator's band edges, were calculated once beforehand, and aren't among this design's timed runs.", "check_against_measurements": {"summary": "The work of adhesion was compared with published wetting, mostly read at second hand (Harding 1970, Ogino 1973, Li 1992, Gladkikh 2015, and others). Nearly all is of liquid drops, whose works were divided by 0.78, the median ratio of the liquids' measured tensions to the calculated surface energies. On 46 pairs, changes were 0.73 J/m² off, against 0.84 for predicting none, but changes of substrate alone were no better than predicting none, and Fe, Co and Ni on silica came out about 1 J/m² too low. So the least change is supported only for a change of metal. A single contact angle, fitted to all pairs, does better, at 0.60. Pairs that reacted in the laboratory were left out, though some are allowed here, such as Ti on MgO. The angle was not scored, and the height and the barrier are unchecked. Three pairs that were found later, on Y₂O₃ and BaTiO₃, were missed by 0.4 to 0.6 J/m², and leave those figures nearly as they are. Only 16 of the listed crystals were compared, so the rest are unchecked, as are films of Sb, Bi and compounds.", "properties": {"work of adhesion": {"bar": "missed, with an error in a change of 0.73 J/m² where at most 0.45 was allowed, and 73% of signs right where 80% were needed", "least_change_taken_as_resolved": "0.8 J/m²"}}, "failed": {"a work of adhesion's change between two substrates": "an error in a change of 0.68 J/m², against a bar of 0.45 and 0.60 for predicting no change"}}, "warnings": ["The pair was screened for reactions by a potential with no spin, which can miss this metal's.", "There is no Hubbard U, and no spin unless the metal is a magnet, so electrons that pass to the oxide's cations are poorly described."], "work_of_adhesion_J_per_m2": 1.56, "work_to_part_J_per_m2": 1.56, "work_to_part_before_sides_relax_J_per_m2": 2.71, "work_to_part_by_PET_MAD_J_per_m2": 1.17, "given_back_as_sides_relax_J_per_m2": {"film": 0.11, "ceramic": 1.03}, "contact_angle_degrees": 112, "metal_surface_energy_J_per_m2": 2.47, "ceramic_surface_energy_mean_of_both_faces_J_per_m2": 1.14, "first_layer_above_highest_ceramic_atom_angstrom": 1.33, "first_layer_to_nearest_ceramic_atom": {"Ni–O": {"least_angstrom": 1.9, "mean_angstrom": 2.38, "film_atoms": 14, "film_atoms_near_the_least": 9, "near_means_within_angstrom": 0.35}, "Ni–Ti": {"least_angstrom": 2.59, "mean_angstrom": 3.33, "film_atoms": 14, "film_atoms_near_the_least": 2, "near_means_within_angstrom": 0.35}, "Ni–Zn": {"least_angstrom": 2.4, "mean_angstrom": 3.02, "film_atoms": 14, "film_atoms_near_the_least": 7, "near_means_within_angstrom": 0.35}}, "in_the_top_angstrom_of_a_cell_of_the_bare_face": "3 O and 1 Ti", "area_angstrom2": 75.3, "film_principal_strains": [0.0629, -0.0276], "angle_as_laid_between_film_shortest_in_plane_bond_and_face_shortest_repeat_degrees": 0.0, "k_mesh": [5, 2, 1], "electron_barrier_with_HSE06_edges_eV": 1.56, "ceramic_HSE06_gap_on_its_mesh_eV": 4.86, "barrier_range_over_the_middle_atoms_eV": 0.28, "barrier_definition": "The bulk's HSE06 conduction edge, lined up on the electrostatic potential at the slab's middle atoms, less the slab's r²SCAN+rVV10 Fermi level. The range is the span of those atoms' line-ups. That span is between single sites of a thin, relaxed slab, and isn't the mean's error. In 173 test designs the innermost atoms alone moved the mean by at most about 0.25 eV.", "bulk_HSE06_and_r2SCAN_edges_seconds_on_16_CPUs": 42, "crystals": ["ZnTiO₃ is indexed in R-3, with a = 5.060 Å, c = 13.821 Å, as DFT relaxed it. It started from the Materials Project's entry mp-14142, which PET-MAD relaxed first."], "structure_relaxed_by_PET_MAD": {"cell_angstrom": [[-2.845, 4.184, 0.0], [-12.305, -8.368, 0.0], [0.0, 0.0, 28.864]], "elements": ["O", "O", "O", "O", "O", "O", "Ti", "Ti", "Zn", "Zn", "Zn", "Zn", "Ti", "Ti", "O", "O", "O", "O", "O", "O", "O", "O", "O", "O", "O", "O", "Ti", "Ti", "Zn", "Zn", "Zn", "Zn", "Ti", "Ti", "O", "O", "O", "O", "O", "O", "O", "O", "O", "O", "O", "O", "Ti", "Ti", "Zn", "Zn", "Zn", "Zn", "Ti", "Ti", "O", "O", "O", "O", "O", "O", "O", "O", "O", "O", "O", "O", "Ti", "Ti", "Zn", "Zn", "Zn", "Zn", "Ti", "Ti", "O", "O", "O", "O", "O", "O", "Ni", "Ni", "Ni", "Ni", "Ni", "Ni", "Ni", "Ni", "Ni", "Ni", "Ni", "Ni", "Ni", "Ni", "Ni", "Ni", "Ni", "Ni", "Ni", "Ni", "Ni", "Ni", "Ni", "Ni", "Ni", "Ni", "Ni", "Ni", "Ni", "Ni", "Ni", "Ni", "Ni", "Ni", "Ni", "Ni", "Ni", "Ni", "Ni", "Ni", "Ni", "Ni", "Ni", "Ni", "Ni", "Ni", "Ni", "Ni", "Ni", "Ni", "Ni", "Ni", "Ni", "Ni", "Ni", "Ni"], "positions_angstrom": [[-6.802, -0.407, 5.5], [-12.955, -4.591, 5.5], [-3.359, 2.969, 6.198], [-9.512, -1.215, 6.198], [-4.356, -2.062, 6.19], [-10.509, -6.246, 6.19], [-8.301, 0.17, 6.454], [-14.453, -4.013, 6.454], [-5.315, 2.352, 6.655], [-11.468, -1.832, 6.655], [-2.583, 1.361, 7.048], [-8.736, -2.823, 7.048], [-5.7, -1.007, 6.8], [-11.852, -5.19, 6.8], [-6.77, -2.7, 7.012], [-12.923, -6.884, 7.012], [-4.623, 0.599, 7.207], [-10.775, -3.585, 7.207], [-7.396, -0.216, 7.992], [-13.548, -4.4, 7.992], [-2.479, -0.523, 8.17], [-8.632, -4.707, 8.17], [-5.168, -1.37, 8.869], [-11.32, -5.554, 8.869], [-3.055, 1.973, 8.982], [-9.208, -2.211, 8.982], [-4.18, 0.177, 9.166], [-10.333, -4.007, 9.166], [-7.226, -1.888, 9.307], [-13.379, -6.072, 9.307], [-7.356, 1.056, 9.562], [-13.509, -3.128, 9.562], [-4.332, 3.15, 9.673], [-10.484, -1.034, 9.673], [-5.409, 1.385, 9.889], [-11.561, -2.799, 9.889], [-0.46, 0.512, 9.955], [-6.612, -3.672, 9.955], [-3.132, -0.254, 10.688], [-9.285, -4.438, 10.688], [-7.246, -0.666, 10.904], [-13.402, -4.864, 10.966], [-3.768, 2.722, 11.65], [-9.913, -1.458, 11.607], [-4.98, -2.322, 11.678], [-11.14, -6.526, 11.718], [-6.043, -4.093, 11.898], [-12.196, -8.29, 11.956], [-3.028, -2.011, 11.968], [-9.17, -6.239, 11.943], [-3.085, 0.959, 12.294], [-9.219, -3.205, 12.266], [-6.28, -1.202, 12.399], [-12.428, -5.405, 12.463], [-1.153, 1.25, 12.634], [-7.291, -2.922, 12.61], [-5.257, 0.402, 12.72], [-11.382, -3.811, 12.734], [-7.895, -0.392, 13.413], [-14.06, -4.584, 13.533], [-3.074, -0.795, 13.621], [-9.103, -5.022, 13.566], [-5.759, -1.574, 14.371], [-11.797, -5.762, 14.417], [-3.65, 1.764, 14.474], [-9.62, -2.454, 14.326], [-4.722, 0.006, 14.566], [-10.741, -4.223, 14.558], [-1.778, 2.286, 15.154], [-7.771, -2.064, 15.02], [-5.085, -3.346, 14.97], [-11.236, -7.518, 15.127], [-2.057, -1.224, 15.127], [-8.037, -5.454, 15.013], [-6.018, 1.099, 15.401], [-11.892, -3.015, 15.441], [-1.166, 0.38, 15.405], [-6.991, -3.925, 15.416], [-3.792, -0.596, 16.159], [-9.57, -4.599, 16.032], [-16.401, -7.583, 17.495], [-17.808, -5.524, 17.567], [-18.939, -7.634, 17.28], [-20.127, -9.704, 17.414], [-20.417, -5.534, 17.402], [-21.583, -7.677, 17.255], [-22.662, -9.741, 17.598], [-23.989, -11.722, 17.361], [-24.133, -7.609, 17.448], [-25.382, -9.687, 17.522], [-26.419, -11.834, 17.513], [-15.174, -5.572, 17.433], [-27.902, -9.7, 17.411], [-16.527, -3.504, 17.312], [-15.055, -7.034, 19.376], [-16.486, -4.929, 19.411], [-17.679, -7.0, 19.419], [-18.824, -9.086, 19.367], [-19.14, -4.91, 19.462], [-20.255, -7.026, 19.3], [-21.374, -9.089, 19.431], [-22.569, -11.197, 19.422], [-22.808, -7.002, 19.358], [-23.986, -9.074, 19.453], [-25.141, -11.15, 19.425], [-26.268, -13.273, 19.436], [-26.606, -9.057, 19.409], [-27.709, -11.165, 19.399], [-13.816, -6.359, 21.362], [-15.238, -4.267, 21.362], [-16.386, -6.359, 21.362], [-17.535, -8.451, 21.362], [-17.809, -4.267, 21.362], [-18.957, -6.359, 21.362], [-20.105, -8.451, 21.362], [-21.254, -10.543, 21.362], [-21.528, -6.359, 21.362], [-22.676, -8.451, 21.362], [-23.824, -10.543, 21.362], [-24.972, -12.635, 21.362], [-25.247, -8.451, 21.362], [-26.395, -10.543, 21.362], [-16.295, -7.754, 23.364], [-17.718, -5.662, 23.364], [-18.866, -7.754, 23.364], [-20.014, -9.846, 23.364], [-20.288, -5.662, 23.364], [-21.436, -7.754, 23.364], [-22.585, -9.846, 23.364], [-23.733, -11.937, 23.364], [-24.007, -7.754, 23.364], [-25.155, -9.846, 23.364], [-26.303, -11.937, 23.364], [-15.147, -5.662, 23.364], [-27.726, -9.846, 23.364], [-16.569, -3.57, 23.364]]}, "structure_relaxed_by_DFT": {"cell_angstrom": [[-2.845, 4.184, 0.0], [-12.305, -8.368, 0.0], [0.0, 0.0, 28.864]], "elements": ["O", "O", "O", "O", "O", "O", "Ti", "Ti", "Zn", "Zn", "Zn", "Zn", "Ti", "Ti", "O", "O", "O", "O", "O", "O", "O", "O", "O", "O", "O", "O", "Ti", "Ti", "Zn", "Zn", "Zn", "Zn", "Ti", "Ti", "O", "O", "O", "O", "O", "O", "O", "O", "O", "O", "O", "O", "Ti", "Ti", "Zn", "Zn", "Zn", "Zn", "Ti", "Ti", "O", "O", "O", "O", "O", "O", "O", "O", "O", "O", "O", "O", "Ti", "Ti", "Zn", "Zn", "Zn", "Zn", "Ti", "Ti", "O", "O", "O", "O", "O", "O", "Ni", "Ni", "Ni", "Ni", "Ni", "Ni", "Ni", "Ni", "Ni", "Ni", "Ni", "Ni", "Ni", "Ni", "Ni", "Ni", "Ni", "Ni", "Ni", "Ni", "Ni", "Ni", "Ni", "Ni", "Ni", "Ni", "Ni", "Ni", "Ni", "Ni", "Ni", "Ni", "Ni", "Ni", "Ni", "Ni", "Ni", "Ni", "Ni", "Ni", "Ni", "Ni", "Ni", "Ni", "Ni", "Ni", "Ni", "Ni", "Ni", "Ni", "Ni", "Ni", "Ni", "Ni", "Ni", "Ni"], "positions_angstrom": [[-6.802, -0.407, 5.5], [-12.955, -4.591, 5.5], [-3.359, 2.969, 6.198], [-9.512, -1.215, 6.198], [-4.356, -2.062, 6.19], [-10.509, -6.246, 6.19], [-8.301, 0.17, 6.454], [-14.453, -4.013, 6.454], [-5.315, 2.352, 6.655], [-11.468, -1.832, 6.655], [-2.583, 1.361, 7.048], [-8.736, -2.823, 7.048], [-5.7, -1.007, 6.8], [-11.852, -5.19, 6.8], [-6.77, -2.7, 7.012], [-12.923, -6.884, 7.012], [-4.623, 0.599, 7.207], [-10.775, -3.585, 7.207], [-7.396, -0.216, 7.992], [-13.548, -4.4, 7.992], [-2.479, -0.523, 8.17], [-8.632, -4.707, 8.17], [-5.168, -1.37, 8.869], [-11.32, -5.554, 8.869], [-3.055, 1.973, 8.982], [-9.208, -2.211, 8.982], [-4.18, 0.177, 9.166], [-10.333, -4.007, 9.166], [-7.226, -1.888, 9.307], [-13.379, -6.072, 9.307], [-7.356, 1.056, 9.562], [-13.509, -3.128, 9.562], [-4.332, 3.15, 9.673], [-10.484, -1.034, 9.673], [-5.409, 1.385, 9.889], [-11.561, -2.799, 9.889], [-0.46, 0.512, 9.955], [-6.612, -3.672, 9.955], [-3.132, -0.254, 10.688], [-9.285, -4.438, 10.688], [-7.243, -0.666, 10.889], [-13.4, -4.86, 10.947], [-3.772, 2.72, 11.628], [-9.912, -1.464, 11.586], [-4.983, -2.331, 11.649], [-11.143, -6.535, 11.689], [-6.037, -4.102, 11.896], [-12.191, -8.293, 11.953], [-3.038, -2.029, 11.951], [-9.179, -6.259, 11.936], [-3.083, 0.969, 12.301], [-9.214, -3.207, 12.275], [-6.291, -1.222, 12.396], [-12.429, -5.414, 12.456], [-1.149, 1.249, 12.614], [-7.284, -2.928, 12.59], [-5.266, 0.391, 12.7], [-11.381, -3.822, 12.716], [-7.887, -0.395, 13.391], [-14.058, -4.589, 13.504], [-3.085, -0.796, 13.568], [-9.105, -5.032, 13.52], [-5.745, -1.586, 14.355], [-11.788, -5.781, 14.396], [-3.647, 1.76, 14.417], [-9.595, -2.471, 14.281], [-4.734, -0.013, 14.54], [-10.739, -4.246, 14.544], [-1.792, 2.281, 15.18], [-7.787, -2.108, 15.107], [-5.089, -3.384, 14.977], [-11.28, -7.556, 15.144], [-2.069, -1.234, 15.051], [-8.029, -5.476, 14.952], [-6.011, 1.106, 15.366], [-11.853, -3.018, 15.409], [-1.218, 0.359, 15.355], [-6.984, -3.959, 15.385], [-3.789, -0.609, 16.118], [-9.547, -4.604, 15.984], [-16.377, -7.579, 17.503], [-17.812, -5.517, 17.566], [-18.904, -7.651, 17.302], [-20.109, -9.705, 17.461], [-20.376, -5.551, 17.434], [-21.562, -7.657, 17.284], [-22.617, -9.739, 17.588], [-23.938, -11.722, 17.375], [-24.103, -7.615, 17.442], [-25.336, -9.703, 17.518], [-26.389, -11.823, 17.542], [-15.159, -5.544, 17.452], [-27.881, -9.698, 17.454], [-16.534, -3.493, 17.324], [-15.052, -6.997, 19.403], [-16.482, -4.903, 19.428], [-17.661, -6.978, 19.44], [-18.814, -9.068, 19.4], [-19.118, -4.882, 19.492], [-20.242, -6.997, 19.353], [-21.365, -9.069, 19.461], [-22.541, -11.175, 19.438], [-22.797, -6.985, 19.395], [-23.961, -9.065, 19.465], [-25.119, -11.15, 19.448], [-26.252, -13.256, 19.478], [-26.572, -9.049, 19.43], [-27.694, -11.146, 19.426], [-13.806, -6.335, 21.41], [-15.229, -4.243, 21.41], [-16.377, -6.335, 21.41], [-17.525, -8.427, 21.41], [-17.799, -4.243, 21.41], [-18.948, -6.335, 21.41], [-20.096, -8.427, 21.41], [-21.244, -10.519, 21.41], [-21.518, -6.335, 21.41], [-22.666, -8.427, 21.41], [-23.814, -10.519, 21.41], [-24.963, -12.611, 21.41], [-25.237, -8.427, 21.41], [-26.385, -10.519, 21.41], [-16.285, -7.73, 23.411], [-17.708, -5.638, 23.411], [-18.856, -7.73, 23.411], [-20.004, -9.822, 23.411], [-20.279, -5.638, 23.411], [-21.427, -7.73, 23.411], [-22.575, -9.822, 23.411], [-23.723, -11.913, 23.411], [-23.998, -7.73, 23.411], [-25.146, -9.822, 23.411], [-26.294, -11.913, 23.411], [-15.137, -5.638, 23.411], [-27.716, -9.822, 23.411], [-16.56, -3.546, 23.411]]}, "run_times": ["search of a film's placings with PET-MAD (136 atoms): 159 s on 16 vCPUs (Intel Xeon).", "r²SCAN+rVV10 relaxation of a slab (136 atoms): 838 s on 60 vCPUs (AMD EPYC).", "r²SCAN+rVV10 relaxation of a slab, 4 runs (56 to 80 atoms): 61 to 769 s each on 16 vCPUs (AMD EPYC, Intel Xeon).", "r²SCAN+rVV10 levels of a slab (136 atoms): 204 s on 60 vCPUs (Intel Xeon)."]}